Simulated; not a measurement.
{"formula": "Zr2InN", "space_group": "P6_3/mmc", "property": "electron–phonon coupling and superconductivity", "method": {"name": "Harmonic phonons and their coupling to the electrons by linear response in r²SCAN, without spin–orbit coupling, and then the isotropic Eliashberg equations, with an assumed μ* of 0.13, the conventional value (arXiv:cond-mat/9604124), which we take at the phonons' root mean square energy", "program": "dft", "known_error": "In our tests on 39 superconductors it gave 0.3 to 5.5 times the measured transition temperature, and typically 1.3 times, on 20 its λ was typically 1.5 times the value inferred from experiment, and a few metals that hardly superconduct, or don't, got transitions of up to 12 K."}, "notes": ["The mesh of phonons stands for a supercell 13 Å wide. The electrons' smearing of 0.4 eV, with which the phonons were calculated, can hide a weak charge-density wave. For the sums over the Fermi surface, the phonons and their coupling were interpolated onto a much denser mesh.", "Our own script gets the gap at 0 K, which is Δ and not 2Δ, from the isotropic transition by Mitrović's fit, the coherence length from that gap, and the penetration depth from λ and the plasma energy, as means over directions for a crystal without defects."], "caution": "Some of these results are doubtful; see the notes after them.", "structure": {"cell": {"a": 3.29, "c": 14.915}, "sites": [["Zr", "4f", "1/3", "2/3", 0.5839], ["In", "2c", "1/3", "2/3", 0.25], ["N", "2a", 0, 0, 0]], "relaxed_in": "r²SCAN", "starting_structure": "a calculated one from the Materials Project"}, "values": {"electron_phonon_coupling_lambda": 0.42, "lambda_by_the_element_that_moves": {"Zr": 0.23, "In": 0.12, "N": 0.07}, "three_lowest_branches_share_of_lambda_percent": 16, "most_strongly_coupled_share_of_the_zone_that_gives_half_of_lambda_percent": 40, "superconducting_temperature_K": 0.54, "superconducting_temperature_at_other_mu_star_K": {"0.10": 1.2, "0.16": 0.2}, "superconducting_temperature_anisotropic_K": 0.57, "superconducting_temperature_by_mcmillans_formula_K": 0.65, "superconducting_temperature_by_allen_and_dynes_formula_K": 0.66, "superconducting_gap_meV": 0.083, "london_penetration_depth_nm": 63, "coherence_length_nm": 850, "sommerfeld_coefficient_with_phonon_enhancement_mJ_per_K2_per_mol_of_formula_units": 5.5, "states_of_both_spins_at_fermi_level_per_eV_per_atom": 0.41, "plasma_energy_eV": 3.7, "root_mean_square_fermi_speed_1e6_m_per_s": 0.48, "coupling_weighted_logarithmic_mean_phonon_energy_meV": 21, "coupling_weighted_root_mean_square_phonon_energy_meV": 30, "lambda_times_mean_square_phonon_energy_meV2": 370, "phonon_energy_below_which_half_of_lambda_lies_meV": 21, "highest_phonon_energy_meV": 64}, "ground_state": {"method": "r²SCAN", "program": "dft", "energy_above_hull_meV_per_atom": 0, "magnetic_order": "none"}, "notes_on_the_results": {"notes": ["The anisotropic transition temperature is from equations that let the gap vary over the Fermi surface, and follow the density of states away from the Fermi level. At a quarter of that temperature, the middle 90% of the states at the Fermi level have gaps of 0.068 to 0.103 meV, a spread of 42% of their mean. With a transition under 1 K, that spread is unsure, and isn't among the values.", "With an eighth of the points on the mesh for the Fermi surface, λ comes out 3% higher, and the transition within 0.1 K. The density of states on the mesh for the Fermi surface is 3% above the converged one, so λ is probably about as much too high. The figure that is given for the states at the Fermi level is the converged one, and not the mesh's. The phonons' own mesh wasn't refined. At q = (0, 0, 0.5) and q = (0.5, 0, 0.5) in the reciprocal axes of the cell that is given, where a distortion would double the primitive cell, the phonons are merely interpolated, so an instability there could be missed."]}, "run_times": {"this_property": ["r²SCAN single point, 2 runs (8 atoms): 7 s (98 k-points) and 12 s (900 k-points) on 4 vCPUs (Intel Xeon).", "r²SCAN relaxation (8 atoms, 363 k-points, 5 steps): 17 s on 4 vCPUs (AMD EPYC).", "r²SCAN relaxation (8 atoms, 900 k-points, 4 steps): 11 s on 16 vCPUs (AMD EPYC).", "r²SCAN DFPT electron–phonon coupling with its ground state, Boltzmann resistivity and Eliashberg equations (8 atoms, 432 k-points, 16-point q-mesh, 8,192-point fine k- and q-mesh): 30 min on 60 vCPUs (Intel Xeon).", "Together these used 30 vCPU-hours."]}}